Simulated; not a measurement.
{"formula": "MgGaAs", "space_group": "C2", "property": "relaxed structure and formation energy", "method": {"name": "r²SCAN", "program": "our DFT code", "known_error": "On compounds other than oxides and halides in our tests, it missed measured formation enthalpies by 0.06 eV per atom and volumes by 1.6% on average. Its competing phases and elements may have used any of our builds. Put on one zero, their energies agreed within 0.13 meV per atom in nine of ten, but about one magnetic run in fifty ended in another state."}, "notes": ["The hull is built from a list of measured and predicted phases of these elements, in the same method. Most of those were relaxed by a learned potential and then loosely by DFT, which in a few left the potential's cell as it was.", "Our list of phases has no other structure of this formula, so none was compared."], "caution": "Some of these results are doubtful; see the notes after them.", "structure": {"cell": {"a": 7.859, "b": 4.545, "c": 7.936, "beta": 108.54}, "sites": [["Mg", "4c", 0.2322, 0, 0.1499], ["Ga", "4c", 0.1925, 0.0612, 0.5131], ["As", "4c", 0.0868, 0.998, 0.785]], "relaxed_in": "r²SCAN", "before_relaxation": {"source": "a calculated one from the Alexandria database", "space_group": "C2", "cell": {"a": 7.897, "b": 4.612, "c": 8.03, "beta": 108.41}, "sites": [["Mg", "4c", 0.2343, 0, 0.1493], ["Ga", "4c", 0.1943, 0.0736, 0.5144], ["As", "4c", 0.0856, 0.9973, 0.7852]]}}, "values": {"formation_energy_eV_per_atom": -0.424, "energy_above_hull_meV_per_atom": 117, "cohesive_energy_eV_per_atom": 2.9, "band_gap_eV": 0.33, "gap_is_direct": false, "least_direct_gap_eV": 0.41, "density_g_per_cm3": 4.18, "volume_Å3_per_atom": 22.4, "magnetic_order": "none", "dimensions_of_bonding": 3, "is_polar": true, "nearest_neighbours_Å": {"Ga–Ga": 2.48, "Ga–As": 2.56, "Mg–As": 2.64}, "neighbours": {"Mg": "4 As at 2.64 to 2.75 Å and 1 Ga at 3.01 Å [MgAs₄, with angles of 96 to 119°]", "Ga": "3 Ga (2 at 2.48 and 1 at 2.97 Å), 2 As at 2.56 and 2.68 Å and 1 Mg at 3.01 Å", "As": "2 Ga at 2.56 and 2.68 Å and 4 Mg at 2.64 to 2.75 Å"}, "shortest_distances_of_other_pairs_Å": {"Mg–Mg": 3.37}, "lowest_mixture_of_other_formulas": [{"formula": "Mg3As2", "space_group": "Ia-3", "share_of_atoms": 0.556, "formation_energy_eV_per_atom": -0.794, "structure_is_from": "the Materials Project"}, {"formula": "GaAs", "space_group": "F-43m", "share_of_atoms": 0.222, "formation_energy_eV_per_atom": -0.454, "structure_is_from": "the Materials Project"}, {"formula": "Ga", "share_of_atoms": 0.222}], "energy_above_that_mixture_meV_per_atom": 117}, "repeats": [{"of": "relaxation and ground state", "report": ["VASP relaxed MgGaAs again in r²SCAN, from our DFT code's structure but with its own starting spins, with VASP's own PAW files and energies of the elements. Our DFT code's values are in brackets.", "It has space group C2, with a = 7.842 Å (7.859 Å), b = 4.545 Å (4.545 Å), c = 7.922 Å (7.936 Å), β = 108.47° (108.54°), and no atom shifted by more than 0.021 Å within the cell.", "Formation energy: −0.426 eV per atom (−0.424).", "Volume: 22.32 Å³ per atom (22.40).", "Gap: 0.41 eV (0.33)."], "run_times": {"this_calculation": ["The learned potential PET-OMat, finite-difference Hessian to precondition DFT's relaxation (6 atoms): 12 s on 4 vCPUs (AMD EPYC)."]}}], "notes_on_the_results": {"notes": ["DFT reaches this structure both by itself and after a learned potential has taken the relaxation's first steps. No distortion of lower symmetry was looked for, except any that an order of spins or orbitals brings, so the crystal may be unstable against one.", "With a gap as narrow as this crystal's, r²SCAN can put the wrong valley lowest, as it does in Ge.", "Through its 4 As, Mg shares edges with 3 Mg, and corners with 6 Mg (Mg–As–Mg 115 to 119°). That count leaves out Ga.", "The formation energy is relative to hcp Mg, α-Ga and black As (not its usual form).", "No moments survive from a start with parallel spins.", "The band gap is indirect, from a point near k = (0.5, 0, −0.33) to the zone-boundary point k = (1, 0, 0). The least direct gap lies at a point near k = (0.5, 0, −0.18). Here k is in the reciprocal axes of the conventional cell.", "In r²SCAN, a gap as narrow as this crystal's is often half the real one, or less."]}, "run_times": {"relaxation_and_ground_state": ["The learned potential PET-MAD, first guess at the structure, which DFT may not use (6 atoms): 10 s on 4 vCPUs (Intel Xeon).", "Our DFT code, r²SCAN single point, 3 runs (6 atoms): from 11 s (64 k-points, spin-polarised) to 11 s (256 k-points) on 4 vCPUs (AMD EPYC), summing to 33 s.", "Our DFT code, r²SCAN relaxation, 2 runs (6 atoms): 13 s (64 k-points, 5 steps) and 20 s (147 k-points, 7 steps) on 4 vCPUs (AMD EPYC).", "Our DFT code, r²SCAN single point with band energies (6 atoms, 196 k-points, bands at 243 k-points): 10 s on 16 vCPUs (AMD EPYC).", "Our DFT code, r²SCAN single point with band energies, 2 runs (6 atoms, 196 k-points): 11 s (bands at 11 k-points) and 12 s (bands at 28 k-points) on 4 vCPUs (AMD EPYC).", "Together these used 9.3 vCPU-minutes."]}}